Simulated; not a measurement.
{"formula": "EuHfSi2O7", "space_group": "C2", "property": "refractive index and optical absorption", "method": {"name": "r²SCAN by independent particles, moved to HSE06's gap, without excitons, local fields, phonons or spin–orbit coupling", "program": "dft", "known_error": "We have no test on magnets, and in our tests on 54 other crystals with direct gaps over 1.2 eV, it missed the refractive index measured below the gap by 3% on average."}, "notes": ["Spin–orbit coupling, which is left out, narrows the band gap by an estimated 0.25 eV, and may move the onsets by as much.", "The onsets share the error of HSE06's gap. In our tests on three rock-salt chalcogenides of divalent europium, HSE06's gap was 1 to 1.5 eV narrower than the measured one, and we have no test on its other compounds.", "The remaining notes are on the crystal's structure and ground state.", "r²SCAN can make the volume of a compound of divalent Eu 5% too small.", "r²SCAN puts europium's filled 4f states too high, so the real gap may be much wider than r²SCAN's.", "With spin–orbit coupling a gap in r²SCAN is usually too narrow, so it needn't be nearer the real one than the gap without.", "r²SCAN can choose the wrong magnetic order, or give one to a crystal that really has none."], "caution": "Some of these results are doubtful; see the notes after them.", "structure": {"cell": {"a": 7.002, "b": 8.703, "c": 4.682, "beta": 100.27}, "sites": [["Eu", "2a", 0, 0, 0], ["Hf", "2a", 0, 0.5998, 0], ["Si", "4c", 0.2098, 0.2755, 0.4249], ["O", "2b", 0, 0.2112, 0.5], ["O", "4c", 0.1352, 0.7802, 0.2765], ["O", "4c", 0.1756, 0.4364, 0.2453], ["O", "4c", 0.2223, 0.6424, 0.78]], "relaxed_in": "r²SCAN", "starting_structure": "a calculated one from the Open Quantum Materials Database"}, "values": {"refractive_index_at_long_wavelengths": 1.81, "electronic_permittivity": 3.28, "refractive_index_at_589_nm": 1.87, "refractive_index_at_589_nm_by_polarisation": {"nearly perpendicular to the ab plane": 1.78, "along b": 1.91, "at 4° from a": 1.92}, "birefringence_at_long_wavelengths": 0.099, "birefringence_at_589_nm": 0.136, "abbe_number": null, "onset_of_direct_absorption_at_1_per_μm_eV": 2.92, "onset_above_band_gap_eV": 0.21, "onset_of_direct_absorption_at_10_per_μm_eV": 3.21, "direct_absorption_at_589_nm_per_μm": 0, "efficiency_of_an_ideal_solar_cell_0.5_μm_thick_by_direct_absorption_percent": 5.3}, "ground_state": {"method": "r²SCAN", "program": "dft", "energy_above_hull_meV_per_atom": 17, "magnetic_order": "ferromagnetic", "kind_of_order_is_decided_in_this_method": false}, "notes_on_the_results": {"notes": ["Every transition is moved up by 1.86 eV, which makes the least direct gap 2.72 eV, as in HSE06. That is also its band gap, to within 0.02 eV.", "The transition across r²SCAN's least direct gap, at Γ, is forbidden or nearly so: its Kane energy 2|p|²/m is under 0.01 eV. No transition at that point up to 3.0 eV higher has a mean Kane energy of 1 eV.", "The polarisations' onsets lie close together: their spread, from where one reaches 1 per μm to where all do, is 0.08 eV.", "Up to 10 eV, the mean ε₂, smoothed by 0.1 eV, has peaks of 2.0 at 3.4 eV, 0.35 at 4.7 eV, 0.53 at 5.4 eV and 2.9 at 8.8 eV.", "The mean index rises by 0.0707 from 656 to 486 nm, for an Abbe number of 12.3, which doesn't count, since the crystal absorbs at or near those wavelengths.", "Sunlight (AM1.5G) offers 3.9 mA/cm² above the band gap of 2.71 eV, of which a film 500 nm thick on a mirror, with no reflection at its front, absorbs 2.4. With only the radiative loss of a perfect absorber with that gap, a film's efficiency would be 5.3%. That is as uncertain as the absorption near the edge.", "The shift exceeds the gap that it corrects, so the strength of the absorption near the edge is uncertain. Where that absorption is strong, the index is uncertain too, even at long wavelengths. In a magnet one shift for all transitions is crude, and those within an ion's own shell, which colour many such crystals, are missing. r²SCAN misplaces the f levels of Eu, so the transitions from or to them are unreliable.", "The remaining notes are on the crystal's structure and ground state.", "The magnetic order is undecided, since the lowest states are too close to rank with confidence.", "The gap depends on the order: in r²SCAN and on the same k-points, another state, with opposed spins and no net moment, has a gap that is 0.09 eV wider."]}, "run_times": {"this_property": ["HSE06 single point with band energies (11 atoms, 54 k-points, bands at 5 k-points, spin-polarised): 46 s on 16 vCPUs (Intel Xeon).", "r²SCAN single point with independent-particle optics (11 atoms, 288 k-points, 99 bands, k·p interpolation between the k-points, spin-polarised): 51 s on 16 vCPUs (AMD EPYC).", "r²SCAN single point with independent-particle optics (11 atoms, 288 k-points, 1 k-point for the optics, 32 empty bands, spin-polarised): 2.1 min on 16 vCPUs (Intel Xeon).", "Together these used 60 vCPU-minutes."]}}